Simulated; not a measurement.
{"formula": "C19H16N2O", "space_group": "P-1", "property": "electric field gradients and quadrupole couplings", "method": {"name": "r²SCAN+rVV10", "program": "dft", "known_error": "In our tests on 74 crystals, 83 quadrupole couplings of various elements lay typically 10% from the measured ones, and within 25% four times in five, though small ones can be far off."}, "notes": ["The gradients are for atoms at rest. Vzz is the tensor's principal value of largest size. A coupling is the size of eQVzz/h, for the isotope's tabulated quadrupole moment Q (Stone, IAEA, INDC(NDS)-0833, 2021). A site's number counts its element's sites in the structure's order.", "Our tests had no ²H, and no ¹⁴N in a molecule. Where water or a CH₃, NH₃ or NH₄ group turns, a measured coupling is an average, and can be far smaller.", "The remaining notes are on the crystal's structure and ground state.", "In a crystal of molecules, the gap in r²SCAN+rVV10 was typically 35 to 45% narrower than by G₀W₀ in our tests."], "caution": "Some of these results are doubtful; see the notes after them.", "structure": {"cell": {"a": 7.893, "b": 8.667, "c": 10.871, "alpha": 107.45, "beta": 93.32, "gamma": 93.97}, "sites": [["C", "2i", 0.0346, 0.4219, 0.1157], ["C", "2i", 0.0485, 0.6309, 0.3723], ["C", "2i", 0.0475, 0.7059, 0.5053], ["C", "2i", 0.1109, 0.3921, 0.718], ["C", "2i", 0.114, 0.2474, 0.4308], ["C", "2i", 0.1158, 0.2515, 0.7681], ["C", "2i", 0.1866, 0.4862, 0.1793], ["C", "2i", 0.1985, 0.5818, 0.3145], ["C", "2i", 0.1861, 0.0976, 0.4532], ["C", "2i", 0.2038, 0.7359, 0.5798], ["C", "2i", 0.2074, 0.8913, 0.9733], ["C", "2i", 0.2475, 0.046, 0.0586], ["C", "2i", 0.2782, 0.6033, 0.8869], ["C", "2i", 0.2971, 0.7635, 0.987], ["C", "2i", 0.3527, 0.6153, 0.3915], ["C", "2i", 0.3543, 0.693, 0.5233], ["C", "2i", 0.3736, 0.0732, 0.159], ["C", "2i", 0.4248, 0.791, 0.0878], ["C", "2i", 0.461, 0.9453, 0.1747], ["H", "2i", 0.0199, 0.339, 0.0184], ["H", "2i", 0.088, 0.2249, 0.3267], ["H", "2i", 0.0944, -0.0086, 0.416], ["H", "2i", 0.1121, 0.8735, 0.8933], ["H", "2i", 0.1833, 0.1459, 0.0439], ["H", "2i", 0.2065, 0.7961, 0.6831], ["H", "2i", 0.2105, 0.3516, 0.4632], ["H", "2i", 0.2192, 0.1129, 0.5553], ["H", "2i", 0.226, 0.3985, 0.6682], ["H", "2i", 0.3024, 0.4559, 0.1322], ["H", "2i", 0.3009, 0.0707, 0.4026], ["H", "2i", 0.4052, 0.1959, 0.2232], ["H", "2i", 0.4683, 0.5775, 0.3466], ["H", "2i", 0.4741, 0.7188, 0.5828], ["H", "2i", 0.4395, 0.0338, 0.7476], ["H", "2i", 0.4956, 0.6914, 0.0963], ["O", "2i", 0.4014, 0.5272, 0.8514], ["N", "2i", 0.1112, 0.1406, 0.8062], ["N", "2i", 0.1173, 0.5408, 0.8272]], "relaxed_in": "r²SCAN+rVV10", "starting_structure": "a measured one from the Crystallography Open Database"}, "values": {"sites": {"C1": {"Vzz_1e21_V_per_m2": -3.23, "asymmetry": 0.17}, "C2": {"Vzz_1e21_V_per_m2": -1.82, "asymmetry": 0.36}, "C3": {"Vzz_1e21_V_per_m2": 3.02, "asymmetry": 0.2}, "C4": {"Vzz_1e21_V_per_m2": -2.81, "asymmetry": 0.92}, "C5": {"Vzz_1e21_V_per_m2": -0.76, "asymmetry": 0.94}, "C6": {"Vzz_1e21_V_per_m2": -3.66, "asymmetry": 0.01}, "C7": {"Vzz_1e21_V_per_m2": 1.96, "asymmetry": 0.48}, "C8": {"Vzz_1e21_V_per_m2": 2.81, "asymmetry": 0.23}, "C9": {"Vzz_1e21_V_per_m2": 0.93, "asymmetry": 0.38}, "C10": {"Vzz_1e21_V_per_m2": 2.58, "asymmetry": 0.19}, "C11": {"Vzz_1e21_V_per_m2": 3.05, "asymmetry": 0.18}, "C12": {"Vzz_1e21_V_per_m2": 3.1, "asymmetry": 0.04}, "C13": {"Vzz_1e21_V_per_m2": 3.28, "asymmetry": 0.84}, "C14": {"Vzz_1e21_V_per_m2": 1.88, "asymmetry": 0.93}, "C15": {"Vzz_1e21_V_per_m2": 2.71, "asymmetry": 0.16}, "C16": {"Vzz_1e21_V_per_m2": 3.08, "asymmetry": 0.18}, "C17": {"Vzz_1e21_V_per_m2": 3.22, "asymmetry": 0.2}, "C18": {"Vzz_1e21_V_per_m2": 3.31, "asymmetry": 0.18}, "C19": {"Vzz_1e21_V_per_m2": 2.99, "asymmetry": 0.11}, "H1": {"Vzz_1e21_V_per_m2": 2.8, "asymmetry": 0.09, "isotope": "2H", "quadrupole_coupling_size_MHz": 0.193, "highest_NQR_line_MHz": 0.15}, "H2": {"Vzz_1e21_V_per_m2": 2.73, "asymmetry": 0.04, "isotope": "2H", "quadrupole_coupling_size_MHz": 0.189, "highest_NQR_line_MHz": 0.144}, "H3": {"Vzz_1e21_V_per_m2": 2.85, "asymmetry": 0.02, "isotope": "2H", "quadrupole_coupling_size_MHz": 0.197, "highest_NQR_line_MHz": 0.149}, "H4": {"Vzz_1e21_V_per_m2": 2.87, "asymmetry": 0.05, "isotope": "2H", "quadrupole_coupling_size_MHz": 0.198, "highest_NQR_line_MHz": 0.151}, "H5": {"Vzz_1e21_V_per_m2": 2.95, "asymmetry": 0.05, "isotope": "2H", "quadrupole_coupling_size_MHz": 0.204, "highest_NQR_line_MHz": 0.156}, "H6": {"Vzz_1e21_V_per_m2": 2.86, "asymmetry": 0.08, "isotope": "2H", "quadrupole_coupling_size_MHz": 0.198, "highest_NQR_line_MHz": 0.152}, "H7": {"Vzz_1e21_V_per_m2": 2.69, "asymmetry": 0.02, "isotope": "2H", "quadrupole_coupling_size_MHz": 0.186, "highest_NQR_line_MHz": 0.14}, "H8": {"Vzz_1e21_V_per_m2": 2.83, "asymmetry": 0.04, "isotope": "2H", "quadrupole_coupling_size_MHz": 0.196, "highest_NQR_line_MHz": 0.149}, "H9": {"Vzz_1e21_V_per_m2": 2.66, "asymmetry": 0.06, "isotope": "2H", "quadrupole_coupling_size_MHz": 0.184, "highest_NQR_line_MHz": 0.141}, "H10": {"Vzz_1e21_V_per_m2": 2.78, "asymmetry": 0.08, "isotope": "2H", "quadrupole_coupling_size_MHz": 0.192, "highest_NQR_line_MHz": 0.148}, "H11": {"Vzz_1e21_V_per_m2": 2.83, "asymmetry": 0.03, "isotope": "2H", "quadrupole_coupling_size_MHz": 0.196, "highest_NQR_line_MHz": 0.148}, "H12": {"Vzz_1e21_V_per_m2": 2.89, "asymmetry": 0.06, "isotope": "2H", "quadrupole_coupling_size_MHz": 0.199, "highest_NQR_line_MHz": 0.152}, "H13": {"Vzz_1e21_V_per_m2": 2.84, "asymmetry": 0.07, "isotope": "2H", "quadrupole_coupling_size_MHz": 0.196, "highest_NQR_line_MHz": 0.151}, "H14": {"Vzz_1e21_V_per_m2": 2.92, "asymmetry": 0.06, "isotope": "2H", "quadrupole_coupling_size_MHz": 0.202, "highest_NQR_line_MHz": 0.154}, "H15": {"Vzz_1e21_V_per_m2": 2.88, "asymmetry": 0.06, "isotope": "2H", "quadrupole_coupling_size_MHz": 0.199, "highest_NQR_line_MHz": 0.152}, "H16": {"Vzz_1e21_V_per_m2": 2.78, "asymmetry": 0.06, "isotope": "2H", "quadrupole_coupling_size_MHz": 0.192, "highest_NQR_line_MHz": 0.147}, "O": {"Vzz_1e21_V_per_m2": -15.5, "asymmetry": 0.1, "isotope": "17O", "quadrupole_coupling_size_MHz": 9.61, "highest_NQR_line_MHz": 2.88}, "N1": {"Vzz_1e21_V_per_m2": -8.44, "asymmetry": 0.12, "Vzz_axis": "towards a neighbouring C", "isotope": "14N", "quadrupole_coupling_size_MHz": 4.17, "highest_NQR_line_MHz": 3.25}, "N2": {"Vzz_1e21_V_per_m2": -8.26, "asymmetry": 0.21, "Vzz_axis": "at 83° to its shortest bond (to C)", "isotope": "14N", "quadrupole_coupling_size_MHz": 4.08, "highest_NQR_line_MHz": 3.28}}}, "ground_state": {"method": "r²SCAN+rVV10", "program": "dft", "energy_above_hull_meV_per_atom": 200, "magnetic_order": "none"}, "notes_on_the_results": {"notes": ["By Löwdin's projections, N1's p orbital along the axis of Vzz holds 1.50 electrons, and the two across it 1.10 each on average; N2's p orbital along the axis of Vzz holds 1.56 electrons, and the two across it 1.17 each on average. These counts move charge from anions to cations, so they compare only between sites with like neighbours, and to about 0.03 electron. In our tests such counts followed large changes of a gradient, but not always those of about 10%.", "Where the asymmetry is near 1, Vzz's sign and axis say little.", "The remaining notes are on the crystal's structure and ground state.", "Its volume ends 7% smaller than in the measured structure from which it began. The calculation leaves out thermal and zero-point expansion."]}, "run_times": {"this_property": ["r²SCAN+rVV10 single point with electric field gradients (76 atoms, 72 k-points): 33 s on 16 vCPUs (Intel Xeon).", "r²SCAN+rVV10 single point (76 atoms, 72 k-points): 83 s on 16 vCPUs (Intel Xeon).", "Together these used 31 vCPU-minutes."]}}